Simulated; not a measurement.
{"material": "ScCu on Si(111)", "family": "metallic compounds on silicon and germanium", "design": {"semiconductor": "Si", "face": "(111)", "contact": "ScCu"}, "name": "ScCu on Si(111)", "semiconductor": "Si", "semiconductor_face": "(111)", "contact": "ScCu", "contact_structure": "relaxed from COD 1523972", "contact_space_group": "Pm-3m", "spin": "none, so any magnetic order is left out", "terminating_element": null, "segregated_element": null, "method": "Periodic cells of alternating semiconductor and contact, each with two interfaces and its own orientation of the contact, which takes the strain. The learned potential PET-MAD chose each cell's endings and arrangement. Our DFT code then relaxed all but the semiconductor's middle in r²SCAN (PAW, 480 eV). A barrier joins r²SCAN's Fermi level to the bulk's HSE06 band edges through the electrostatic potential in that middle, with spin–orbit coupling in the valence edge. It and the interface energy are means of the cell's two interfaces. The interface energy is against the bulk semiconductor and the strained contact, whose strain energy is the learned potential's, at the chemical potentials given, which are in the middle of any range that is left free, and against the pure element for any added atoms. That with no reservoir has each cell at the potentials that favour it least, of those that the two crystals allow. A relaxation has settled once its forces are under 0.12 eV/Å and the next step promises under 0.03 eV, or once they are under 0.35 eV/Å and two steps have gained under 0.03 eV.", "check_against_measurements": {"summary": "This method failed its comparison with measurements on such contacts. Against published barriers of 12 compound contacts on Si and Ge, half of them sputtered nitrides and most with one reading, it was 0.30 eV off (root mean square). The difference between two contacts was 0.36 eV off, which is worse than the 0.26 eV of predicting none, and had the right sign in only 7 of 18 pairs that differ by 0.2 eV or more. Three of the nitrides, including the worst miss, had an amorphous layer at the interface, which the calculation lacks, but it fails without them too. SiGe and interface energies are unchecked. So these values are this method's, and aren't known to be a real contact's.", "properties": {}}, "notes": ["every interface is clean and at 0 K; the search lets the outer 3 to 4 Å of each crystal mix, which for a reactive metal can take up most or all of the contact, as that may be only 11 Å thick", "the search is short and can miss the lowest arrangement, and the barriers have no image lowering or band bending", "the k-mesh is shifted to leave out the zone's centre, so states at a band's very edge aren't sampled; a negative barrier means that the Fermi level lies in the band, and its size is rough", "VASP supplied the band edges' small steps from the k-mesh to the true extrema, and the spin–orbit shift"], "caution": "Some of these results are doubtful; see the notes after them.", "electron_barrier_eV": 0.19, "hole_barrier_eV": 0.93, "hse06_band_gap_eV": 1.12, "interface_energy_J_per_m2": -0.66, "interface_energy_with_no_reservoir_J_per_m2": -0.44, "values_are": "means over the cells", "cells_without_a_result": 0, "barrier_standard_error_eV": 0.07, "barrier_standard_error_is": "from the 0.14 eV by which such a contact's cells usually scatter", "chemical_potentials_against_the_elements_eV": {"Si": 0.0, "Sc": -0.29, "Cu": -0.29}, "cells": [{"contact_face": "(210)", "contact_strains_percent": [6.3, 2.9], "area_angstrom2": 51.3, "formula": "Cu16Sc21Si56", "electron_barrier_eV": 0.25, "hole_barrier_eV": 0.87, "interface_energy_J_per_m2": -0.87, "rough_electron_barriers_at_the_semiconductors_upper_and_lower_faces_from_the_field_in_its_middle_eV": [0.11, 0.39], "depth_of_the_deepest_atom_whose_bonding_differs_from_the_bulks_angstrom": 3.9, "k_mesh": [4, 4, 1], "largest_force_eV_per_angstrom": 0.074, "relaxation_settled": true, "thickest_mixed_layer_angstrom": 4.2, "contact_atoms": 37, "contact_atoms_over_3.6_angstrom_from_the_semiconductors": 10, "structure_from_the_learned_potential": {"lattice_angstrom": [[0.0, 6.662, 0.0], [-7.693, 0.0, 0.0], [0.754, -2.398, 34.32]], "species": ["Sc", "Sc", "Cu", "Cu", "Sc", "Sc", "Cu", "Cu", "Si", "Si", "Sc", "Si", "Si", "Sc", "Sc", "Sc", "Si", "Si", "Si", "Si", "Si", "Si", "Si", "Si", "Si", "Si", "Si", "Si", "Si", "Si", "Si", "Si", "Si", "Si", "Si", "Si", "Si", "Si", "Si", "Si", "Si", "Si", "Si", "Si", "Si", "Si", "Si", "Si", "Si", "Si", "Si", "Si", "Si", "Si", "Si", "Si", "Si", "Si", "Si", "Si", "Si", "Si", "Si", "Si", "Sc", "Si", "Sc", "Si", "Sc", "Si", "Cu", "Cu", "Cu", "Sc", "Sc", "Cu", "Si", "Sc", "Sc", "Cu", "Cu", "Sc", "Sc", "Cu", "Cu", "Sc", "Sc", "Cu", "Cu", "Sc", "Sc", "Cu", "Cu"], "cartesian_positions_angstrom": [[-3.267, 1.125, -14.583], [-3.167, 4.477, -14.092], [-5.492, 5.799, -14.067], [-5.472, 3.151, -14.039], [-0.123, 4.467, -13.275], [-6.936, 1.143, -12.878], [-1.78, 2.42, -12.679], [-1.769, 6.533, -12.607], [-4.143, 6.49, -12.175], [-4.098, 2.389, -12.129], [-5.667, 4.385, -11.128], [-0.179, 2.891, -10.962], [-0.153, 6.081, -10.788], [-2.507, 4.485, -10.746], [-2.168, 1.2, -10.206], [-5.708, 1.162, -10.11], [-3.846, 6.61, -8.336], [-0.045, 6.574, -8.362], [-5.761, 3.365, -8.388], [-1.908, 3.299, -8.301], [-3.844, 4.401, -7.461], [-7.68, 4.379, -7.461], [-5.784, 1.116, -7.457], [-1.947, 1.088, -7.441], [-5.77, 1.11, -5.104], [0.0, 4.442, -5.104], [-1.923, 1.11, -5.104], [-3.846, 4.442, -5.104], [-3.846, 2.221, -4.318], [-5.77, 5.552, -4.318], [0.0, 2.221, -4.318], [-1.923, 5.552, -4.318], [-3.846, 2.221, -1.963], [-5.77, 5.552, -1.963], [0.0, 2.221, -1.963], [-1.923, 5.552, -1.963], [-1.923, 3.331, -1.178], [-3.846, 6.662, -1.178], [-5.77, 3.331, -1.178], [0.0, 6.662, -1.178], [-1.923, 3.331, 1.178], [-3.846, 6.662, 1.178], [-5.77, 3.331, 1.178], [0.0, 6.662, 1.178], [0.0, 4.442, 1.963], [-1.923, 1.11, 1.963], [-3.846, 4.442, 1.963], [-5.77, 1.11, 1.963], [0.0, 4.442, 4.318], [-1.923, 1.11, 4.318], [-3.846, 4.442, 4.318], [-5.77, 1.11, 4.318], [-5.77, 5.552, 5.104], [0.0, 2.221, 5.104], [-1.923, 5.552, 5.104], [-3.846, 2.221, 5.104], [-0.143, 2.211, 7.416], [-3.969, 2.272, 7.462], [-1.912, 5.587, 7.479], [-5.804, 5.605, 7.488], [-3.804, 0.067, 8.284], [-2.0, 3.338, 8.33], [-5.976, 3.325, 8.206], [-7.702, 0.074, 8.321], [-4.302, 4.354, 9.905], [-3.256, 0.151, 10.613], [-0.313, 5.334, 10.61], [-2.074, 2.99, 10.704], [-6.964, 1.933, 10.499], [-5.526, 6.434, 11.653], [-5.958, 4.041, 12.036], [-1.325, 0.88, 12.141], [-0.733, 3.375, 12.47], [-3.922, 1.987, 12.501], [-2.878, 5.184, 12.745], [-4.936, 6.573, 13.995], [-4.96, 3.983, 14.128], [0.217, 5.502, 13.906], [0.699, 2.037, 14.172], [-1.645, 3.476, 14.844], [-1.858, 7.291, 14.636], [-3.929, 2.007, 15.676], [-3.657, 5.428, 16.003], [-6.241, 3.994, 16.154], [-6.249, 6.804, 16.165], [-0.997, 1.988, 17.134], [-0.776, 5.333, 16.96], [-3.283, 3.428, 17.924], [-3.337, 7.355, 17.975], [-5.736, 2.074, 18.201], [-5.562, 5.41, 18.424], [-0.102, 4.017, 19.307], [-0.109, 6.797, 19.251]]}, "structure_relaxed_in_r2scan": {"lattice_angstrom": [[0.0, 6.662, 0.0], [-7.693, 0.0, 0.0], [0.658, -2.333, 34.352]], "species": ["Sc", "Sc", "Cu", "Cu", "Sc", "Sc", "Cu", "Cu", "Si", "Si", "Sc", "Si", "Si", "Sc", "Sc", "Sc", "Si", "Si", "Si", "Si", "Si", "Si", "Si", "Si", "Si", "Si", "Si", "Si", "Si", "Si", "Si", "Si", "Si", "Si", "Si", "Si", "Si", "Si", "Si", "Si", "Si", "Si", "Si", "Si", "Si", "Si", "Si", "Si", "Si", "Si", "Si", "Si", "Si", "Si", "Si", "Si", "Si", "Si", "Si", "Si", "Si", "Si", "Si", "Si", "Sc", "Si", "Sc", "Si", "Sc", "Si", "Cu", "Cu", "Cu", "Sc", "Sc", "Cu", "Si", "Sc", "Sc", "Cu", "Cu", "Sc", "Sc", "Cu", "Cu", "Sc", "Sc", "Cu", "Cu", "Sc", "Sc", "Cu", "Cu"], "cartesian_positions_angstrom": [[-3.172, 1.12, -14.638], [-3.096, 4.475, -14.161], [-5.456, 5.741, -14.073], [-5.424, 3.149, -14.041], [-0.088, 4.43, -13.289], [-6.869, 1.086, -12.93], [-1.762, 2.423, -12.697], [-1.754, 6.5, -12.587], [-4.116, 6.489, -12.196], [-4.065, 2.35, -12.173], [-5.659, 4.352, -11.104], [-0.132, 2.812, -11.017], [-0.127, 6.131, -10.82], [-2.447, 4.438, -10.856], [-2.177, 1.226, -10.226], [-5.706, 1.14, -10.14], [-3.864, 6.624, -8.301], [-0.06, 6.574, -8.398], [-5.751, 3.358, -8.383], [-1.952, 3.326, -8.322], [-3.86, 4.411, -7.44], [-7.699, 4.376, -7.476], [-5.794, 1.119, -7.449], [-1.955, 1.104, -7.444], [-5.77, 1.11, -5.104], [0.0, 4.442, -5.104], [-1.923, 1.11, -5.104], [-3.846, 4.442, -5.104], [-3.846, 2.221, -4.318], [-5.77, 5.552, -4.318], [0.0, 2.221, -4.318], [-1.923, 5.552, -4.318], [-3.846, 2.221, -1.963], [-5.77, 5.552, -1.963], [0.0, 2.221, -1.963], [-1.923, 5.552, -1.963], [-1.923, 3.331, -1.178], [-3.846, 6.662, -1.178], [-5.77, 3.331, -1.178], [0.0, 6.662, -1.178], [-1.923, 3.331, 1.178], [-3.846, 6.662, 1.178], [-5.77, 3.331, 1.178], [0.0, 6.662, 1.178], [0.0, 4.442, 1.963], [-1.923, 1.11, 1.963], [-3.846, 4.442, 1.963], [-5.77, 1.11, 1.963], [0.0, 4.442, 4.318], [-1.923, 1.11, 4.318], [-3.846, 4.442, 4.318], [-5.77, 1.11, 4.318], [-5.77, 5.552, 5.104], [0.0, 2.221, 5.104], [-1.923, 5.552, 5.104], [-3.846, 2.221, 5.104], [-0.129, 2.198, 7.418], [-3.945, 2.259, 7.458], [-1.887, 5.579, 7.479], [-5.785, 5.589, 7.483], [-3.782, 0.056, 8.306], [-1.985, 3.323, 8.352], [-5.95, 3.31, 8.21], [-7.679, 0.048, 8.344], [-4.312, 4.363, 9.974], [-3.306, 0.171, 10.646], [-0.256, 5.417, 10.744], [-2.026, 3.059, 10.735], [-6.934, 1.953, 10.555], [-5.517, 6.449, 11.702], [-5.939, 4.04, 12.072], [-1.383, 0.969, 12.07], [-0.693, 3.421, 12.523], [-3.942, 2.027, 12.523], [-2.852, 5.22, 12.768], [-4.893, 6.63, 14.03], [-4.892, 4.04, 14.141], [0.275, 5.539, 14.004], [0.668, 2.131, 14.333], [-1.754, 3.352, 14.778], [-1.95, 7.378, 14.498], [-3.98, 2.007, 15.701], [-3.554, 5.476, 16.047], [-6.01, 4.092, 16.174], [-6.191, 6.786, 16.205], [-1.136, 1.69, 17.128], [-0.68, 5.028, 17.006], [-3.406, 3.413, 17.963], [-3.555, 7.437, 18.05], [-5.892, 2.147, 18.19], [-5.545, 5.46, 18.459], [-0.074, 4.118, 19.464], [-0.111, 6.744, 19.295]]}}, {"contact_face": "(100)", "contact_strains_percent": [4.0, 2.9], "area_angstrom2": 89.7, "formula": "Cu31Sc40Si99", "electron_barrier_eV": 0.17, "hole_barrier_eV": 0.94, "interface_energy_J_per_m2": -0.67, "depth_of_the_deepest_atom_whose_bonding_differs_from_the_bulks_angstrom": 4.0, "k_mesh": [4, 2, 1], "largest_force_eV_per_angstrom": 0.058, "relaxation_settled": true, "thickest_mixed_layer_angstrom": 2.6, "contact_atoms": 71, "contact_atoms_over_3.6_angstrom_from_the_semiconductors": 28, "structure_from_the_learned_potential": {"lattice_angstrom": [[0.0, 6.662, 0.0], [-13.463, -3.331, 0.0], [-1.774, -2.295, 35.576]], "species": ["Sc", "Sc", "Sc", "Sc", "Sc", "Sc", "Sc", "Sc", "Cu", "Cu", "Cu", "Sc", "Cu", "Cu", "Cu", "Si", "Cu", "Si", "Si", "Si", "Si", "Cu", "Si", "Si", "Sc", "Sc", "Sc", "Sc", "Sc", "Sc", "Sc", "Si", "Si", "Si", "Si", "Si", "Si", "Si", "Si", "Si", "Si", "Si", "Si", "Si", "Si", "Si", "Si", "Si", "Si", "Si", "Si", "Si", "Si", "Si", "Si", "Si", "Si", "Si", "Si", "Si", "Si", "Si", "Si", "Si", "Si", "Si", "Si", "Si", "Si", "Si", "Si", "Si", "Si", "Si", "Si", "Si", "Si", "Si", "Si", "Si", "Si", "Si", "Si", "Si", "Si", "Si", "Si", "Si", "Si", "Si", "Si", "Si", "Si", "Si", "Si", "Si", "Si", "Si", "Si", "Si", "Si", "Si", "Si", "Si", "Si", "Si", "Si", "Si", "Si", "Si", "Si", "Si", "Si", "Si", "Si", "Sc", "Sc", "Sc", "Sc", "Sc", "Si", "Sc", "Si", "Si", "Cu", "Si", "Si", "Si", "Sc", "Si", "Sc", "Cu", "Cu", "Si", "Cu", "Cu", "Cu", "Cu", "Sc", "Sc", "Sc", "Sc", "Sc", "Sc", "Sc", "Sc", "Cu", "Cu", "Cu", "Cu", "Cu", "Cu", "Cu", "Cu", "Sc", "Sc", "Sc", "Sc", "Sc", "Sc", "Sc", "Sc", "Cu", "Cu", "Cu", "Cu", "Cu", "Cu", "Cu", "Cu"], "cartesian_positions_angstrom": [[-12.309, 2.279, -15.257], [-2.79, 5.595, -14.782], [-6.152, -1.177, -14.748], [-9.387, -1.098, -14.833], [-12.64, -0.95, -14.784], [-2.668, 2.311, -14.464], [-9.365, 2.109, -14.013], [-6.014, 2.062, -13.851], [-0.575, 4.284, -13.519], [-4.353, 4.123, -13.095], [-11.117, -2.566, -13.046], [-0.629, 0.296, -13.036], [-4.147, -0.043, -12.7], [-10.669, -0.081, -12.686], [-8.117, 0.052, -12.471], [-11.94, 1.853, -12.632], [-8.446, 4.281, -12.634], [-6.12, -1.2, -12.032], [-2.278, 5.162, -12.036], [-3.858, 2.077, -11.902], [-7.747, 2.218, -11.757], [-1.644, 2.8, -11.953], [-12.788, -1.026, -11.859], [-12.454, 3.484, -10.727], [-10.082, 1.91, -10.517], [-5.837, 0.98, -10.276], [-10.424, -1.42, -10.387], [-0.122, 4.44, -10.309], [-4.041, 4.318, -10.234], [-2.032, 0.756, -10.253], [-7.457, 4.296, -10.045], [-7.764, -0.04, -8.418], [-1.938, 3.256, -8.42], [-3.896, -0.101, -8.366], [-11.538, 0.132, -8.376], [-13.456, 3.321, -8.334], [-9.566, 3.442, -8.28], [-5.719, 3.223, -8.265], [-11.54, -2.138, -7.508], [-9.606, 1.165, -7.484], [-1.969, 1.063, -7.465], [-5.807, 1.003, -7.443], [-0.051, 4.424, -7.466], [-3.812, 4.37, -7.432], [-7.618, 4.448, -7.386], [-7.693, 4.442, -5.104], [-3.846, 4.442, -5.104], [-5.77, 1.11, -5.104], [0.0, 4.442, -5.104], [-1.923, 1.11, -5.104], [-9.616, 1.11, -5.104], [-11.539, -2.221, -5.104], [-5.77, -1.11, -4.318], [-1.923, 5.552, -4.318], [-3.846, 2.221, -4.318], [-11.539, 2.221, -4.318], [0.0, 2.221, -4.318], [-7.693, 2.221, -4.318], [-9.616, -1.11, -4.318], [-5.77, -1.11, -1.963], [-1.923, 5.552, -1.963], [-3.846, 2.221, -1.963], [-11.539, 2.221, -1.963], [0.0, 2.221, -1.963], [-7.693, 2.221, -1.963], [-9.616, -1.11, -1.963], [-3.846, 0.0, -1.178], [0.0, 6.662, -1.178], [-1.923, 3.331, -1.178], [-9.616, 3.331, -1.178], [-11.539, 0.0, -1.178], [-5.77, 3.331, -1.178], [-7.693, 0.0, -1.178], [-3.846, 0.0, 1.178], [0.0, 6.662, 1.178], [-1.923, 3.331, 1.178], [-9.616, 3.331, 1.178], [-11.539, 0.0, 1.178], [-5.77, 3.331, 1.178], [-7.693, 0.0, 1.178], [-1.923, 1.11, 1.963], [-11.539, -2.221, 1.963], [0.0, 4.442, 1.963], [-7.693, 4.442, 1.963], [-9.616, 1.11, 1.963], [-3.846, 4.442, 1.963], [-5.77, 1.11, 1.963], [-1.923, 1.11, 4.318], [-11.539, -2.221, 4.318], [0.0, 4.442, 4.318], [-7.693, 4.442, 4.318], [-9.616, 1.11, 4.318], [-3.846, 4.442, 4.318], [-5.77, 1.11, 4.318], [0.0, 2.221, 5.104], [-9.616, -1.11, 5.104], [-11.539, 2.221, 5.104], [-5.77, -1.11, 5.104], [-7.693, 2.221, 5.104], [-1.923, 5.552, 5.104], [-3.846, 2.221, 5.104], [-5.822, -1.078, 7.449], [-3.846, 2.218, 7.459], [-9.701, -1.162, 7.42], [-7.737, 2.212, 7.477], [-1.891, 5.554, 7.469], [-0.006, 2.306, 7.472], [-11.557, 2.249, 7.513], [-7.84, -0.044, 8.208], [-5.778, 3.358, 8.215], [-3.828, -0.02, 8.269], [-11.498, 0.0, 8.365], [-9.61, 3.345, 8.357], [-1.967, 3.352, 8.329], [-0.036, 0.108, 8.335], [-6.1, 0.956, 9.912], [-13.423, 1.159, 9.89], [-9.671, 1.272, 10.398], [-8.15, -1.736, 10.529], [-11.511, -2.592, 10.343], [-5.596, 3.565, 10.527], [-1.532, 1.681, 10.525], [-3.662, -0.158, 10.615], [-2.903, 4.13, 11.358], [-7.037, 2.92, 12.265], [-7.514, 0.538, 12.232], [-11.871, 1.808, 12.13], [-10.381, -0.965, 12.211], [-4.389, 1.877, 12.33], [-12.862, -0.973, 12.076], [-5.398, 5.349, 12.441], [-2.385, -0.258, 12.558], [-13.447, -3.192, 12.419], [-9.363, 3.429, 12.429], [-0.746, 4.2, 12.463], [-9.815, 1.103, 13.216], [-3.024, 4.247, 13.675], [-6.185, 0.711, 14.182], [-11.2, 3.372, 14.433], [-1.436, 2.052, 14.153], [-11.896, -0.086, 14.571], [-8.389, -1.112, 14.279], [-0.845, 5.631, 14.705], [-8.105, 2.386, 14.802], [-3.891, -0.074, 14.997], [-5.114, 3.34, 14.988], [-6.221, 5.534, 16.076], [-9.85, -1.582, 16.366], [-12.686, -2.17, 16.364], [-3.118, 1.853, 16.515], [-6.017, 1.475, 16.543], [-10.023, 1.033, 15.923], [-12.51, 1.782, 16.505], [-2.963, 4.503, 16.248], [-8.031, 0.224, 17.77], [-11.265, -0.19, 18.124], [-0.947, 3.218, 17.274], [-4.6, 3.325, 17.997], [-7.661, 3.64, 17.685], [-10.672, 3.043, 17.754], [-1.344, 6.582, 17.603], [-4.528, -0.124, 18.072], [-6.452, 5.242, 19.58], [-9.279, -1.482, 19.54], [-12.88, -2.115, 18.933], [-2.689, 1.805, 19.345], [-6.312, 1.353, 19.648], [-9.488, 1.235, 19.809], [-12.883, 1.95, 19.0], [-2.669, 4.86, 19.455]]}, "structure_relaxed_in_r2scan": {"lattice_angstrom": [[0.0, 6.662, 0.0], [-13.463, -3.331, 0.0], [-1.81, -2.319, 35.553]], "species": ["Sc", "Sc", "Sc", "Sc", "Sc", "Sc", "Sc", "Sc", "Cu", "Cu", "Cu", "Sc", "Cu", "Cu", "Cu", "Si", "Cu", "Si", "Si", "Si", "Si", "Cu", "Si", "Si", "Sc", "Sc", "Sc", "Sc", "Sc", "Sc", "Sc", "Si", "Si", "Si", "Si", "Si", "Si", "Si", "Si", "Si", "Si", "Si", "Si", "Si", "Si", "Si", "Si", "Si", "Si", "Si", "Si", "Si", "Si", "Si", "Si", "Si", "Si", "Si", "Si", "Si", "Si", "Si", "Si", "Si", "Si", "Si", "Si", "Si", "Si", "Si", "Si", "Si", "Si", "Si", "Si", "Si", "Si", "Si", "Si", "Si", "Si", "Si", "Si", "Si", "Si", "Si", "Si", "Si", "Si", "Si", "Si", "Si", "Si", "Si", "Si", "Si", "Si", "Si", "Si", "Si", "Si", "Si", "Si", "Si", "Si", "Si", "Si", "Si", "Si", "Si", "Si", "Si", "Si", "Si", "Si", "Sc", "Sc", "Sc", "Sc", "Sc", "Si", "Sc", "Si", "Si", "Cu", "Si", "Si", "Si", "Sc", "Si", "Sc", "Cu", "Cu", "Si", "Cu", "Cu", "Cu", "Cu", "Sc", "Sc", "Sc", "Sc", "Sc", "Sc", "Sc", "Sc", "Cu", "Cu", "Cu", "Cu", "Cu", "Cu", "Cu", "Cu", "Sc", "Sc", "Sc", "Sc", "Sc", "Sc", "Sc", "Sc", "Cu", "Cu", "Cu", "Cu", "Cu", "Cu", "Cu", "Cu"], "cartesian_positions_angstrom": [[-12.28, 2.294, -15.264], [-2.819, 5.61, -14.783], [-6.118, -1.143, -14.785], [-9.394, -1.156, -14.716], [-12.685, -0.895, -14.748], [-2.698, 2.317, -14.511], [-9.361, 2.066, -13.988], [-6.016, 2.054, -13.822], [-0.612, 4.367, -13.592], [-4.38, 4.131, -13.067], [-11.299, -2.58, -13.085], [-0.694, 0.319, -13.07], [-4.094, -0.019, -12.683], [-10.759, -0.11, -12.649], [-8.173, -0.059, -12.385], [-11.996, 1.822, -12.615], [-7.756, 4.152, -12.985], [-6.04, -1.101, -11.998], [-2.246, 5.173, -12.026], [-3.823, 2.103, -11.888], [-7.82, 2.164, -11.697], [-1.62, 2.813, -12.044], [-12.849, -1.102, -11.741], [-12.483, 3.407, -10.747], [-10.157, 1.748, -10.477], [-5.79, 0.999, -10.289], [-10.5, -1.499, -10.414], [-0.168, 4.424, -10.317], [-3.954, 4.338, -10.245], [-1.982, 0.827, -10.252], [-7.442, 4.298, -10.146], [-7.751, -0.047, -8.419], [-1.954, 3.266, -8.381], [-3.877, -0.083, -8.349], [-11.551, 0.099, -8.365], [-13.488, 3.299, -8.311], [-9.571, 3.424, -8.313], [-5.722, 3.244, -8.298], [-11.561, -2.174, -7.5], [-9.61, 1.136, -7.483], [-1.98, 1.063, -7.434], [-5.802, 1.014, -7.445], [-0.063, 4.407, -7.447], [-3.821, 4.374, -7.421], [-7.63, 4.439, -7.406], [-7.693, 4.442, -5.104], [-3.846, 4.442, -5.104], [-5.77, 1.11, -5.104], [0.0, 4.442, -5.104], [-1.923, 1.11, -5.104], [-9.616, 1.11, -5.104], [-11.539, -2.221, -5.104], [-5.77, -1.11, -4.318], [-1.923, 5.552, -4.318], [-3.846, 2.221, -4.318], [-11.539, 2.221, -4.318], [0.0, 2.221, -4.318], [-7.693, 2.221, -4.318], [-9.616, -1.11, -4.318], [-5.77, -1.11, -1.963], [-1.923, 5.552, -1.963], [-3.846, 2.221, -1.963], [-11.539, 2.221, -1.963], [0.0, 2.221, -1.963], [-7.693, 2.221, -1.963], [-9.616, -1.11, -1.963], [-3.846, 0.0, -1.178], [0.0, 6.662, -1.178], [-1.923, 3.331, -1.178], [-9.616, 3.331, -1.178], [-11.539, 0.0, -1.178], [-5.77, 3.331, -1.178], [-7.693, 0.0, -1.178], [-3.846, 0.0, 1.178], [0.0, 6.662, 1.178], [-1.923, 3.331, 1.178], [-9.616, 3.331, 1.178], [-11.539, 0.0, 1.178], [-5.77, 3.331, 1.178], [-7.693, 0.0, 1.178], [-1.923, 1.11, 1.963], [-11.539, -2.221, 1.963], [0.0, 4.442, 1.963], [-7.693, 4.442, 1.963], [-9.616, 1.11, 1.963], [-3.846, 4.442, 1.963], [-5.77, 1.11, 1.963], [-1.923, 1.11, 4.318], [-11.539, -2.221, 4.318], [0.0, 4.442, 4.318], [-7.693, 4.442, 4.318], [-9.616, 1.11, 4.318], [-3.846, 4.442, 4.318], [-5.77, 1.11, 4.318], [0.0, 2.221, 5.104], [-9.616, -1.11, 5.104], [-11.539, 2.221, 5.104], [-5.77, -1.11, 5.104], [-7.693, 2.221, 5.104], [-1.923, 5.552, 5.104], [-3.846, 2.221, 5.104], [-5.818, -1.103, 7.45], [-3.823, 2.205, 7.484], [-9.7, -1.162, 7.426], [-7.73, 2.2, 7.463], [-1.882, 5.521, 7.467], [0.016, 2.282, 7.448], [-11.553, 2.237, 7.496], [-7.84, -0.062, 8.217], [-5.781, 3.334, 8.239], [-3.807, -0.062, 8.29], [-11.503, -0.01, 8.354], [-9.607, 3.324, 8.345], [-1.907, 3.317, 8.332], [-0.024, 0.083, 8.332], [-6.056, 0.925, 9.881], [-13.373, 1.17, 9.981], [-9.601, 1.338, 10.507], [-8.196, -1.723, 10.579], [-11.485, -2.526, 10.362], [-5.746, 3.55, 10.56], [-1.521, 1.698, 10.599], [-3.63, -0.186, 10.64], [-2.829, 4.131, 11.432], [-7.133, 2.86, 12.308], [-7.498, 0.478, 12.176], [-11.795, 1.927, 12.148], [-10.421, -0.912, 12.264], [-4.409, 1.933, 12.297], [-12.849, -0.997, 12.158], [-5.37, 5.344, 12.473], [-2.411, -0.178, 12.638], [-13.479, -3.209, 12.431], [-9.456, 3.465, 12.443], [-0.676, 4.234, 12.539], [-9.798, 1.15, 13.29], [-3.007, 4.313, 13.738], [-6.239, 0.798, 14.103], [-11.22, 3.476, 14.458], [-1.504, 2.141, 14.25], [-11.91, 0.046, 14.599], [-8.422, -1.085, 14.249], [-0.902, 5.696, 14.774], [-8.122, 2.497, 14.876], [-3.967, -0.016, 15.038], [-5.061, 3.294, 14.992], [-6.283, 5.486, 16.003], [-9.753, -1.532, 16.421], [-12.702, -2.088, 16.388], [-3.11, 1.849, 16.635], [-6.031, 1.415, 16.509], [-10.016, 1.09, 15.962], [-12.503, 1.862, 16.526], [-3.018, 4.555, 16.308], [-8.053, 0.266, 17.83], [-11.279, -0.125, 18.106], [-0.967, 3.309, 17.31], [-4.716, 3.301, 17.991], [-7.682, 3.647, 17.697], [-10.682, 3.12, 17.797], [-1.315, 6.633, 17.653], [-4.513, -0.162, 18.051], [-6.498, 5.298, 19.55], [-9.316, -1.455, 19.519], [-12.836, -2.096, 18.975], [-2.741, 1.844, 19.342], [-6.302, 1.357, 19.644], [-9.544, 1.209, 19.945], [-12.903, 1.965, 19.04], [-2.68, 4.816, 19.48]]}}, {"contact_face": "(100)", "contact_strains_percent": [2.9, -1.0], "area_angstrom2": 64.1, "formula": "Cu25Sc32Si71", "electron_barrier_eV": 0.13, "hole_barrier_eV": 0.99, "interface_energy_J_per_m2": -0.59, "depth_of_the_deepest_atom_whose_bonding_differs_from_the_bulks_angstrom": 3.9, "k_mesh": [4, 4, 1], "largest_force_eV_per_angstrom": 0.106, "relaxation_settled": true, "thickest_mixed_layer_angstrom": 2.7, "contact_atoms": 57, "contact_atoms_over_3.6_angstrom_from_the_semiconductors": 25, "structure_from_the_learned_potential": {"lattice_angstrom": [[0.0, 6.662, 0.0], [-9.616, -3.331, 0.0], [-1.04, -2.251, 37.079]], "species": ["Sc", "Sc", "Sc", "Sc", "Sc", "Sc", "Cu", "Cu", "Cu", "Cu", "Cu", "Cu", "Si", "Sc", "Sc", "Si", "Sc", "Sc", "Cu", "Si", "Si", "Si", "Sc", "Sc", "Sc", "Si", "Si", "Si", "Si", "Si", "Si", "Si", "Si", "Si", "Si", "Si", "Si", "Si", "Si", "Si", "Si", "Si", "Si", "Si", "Si", "Si", "Si", "Si", "Si", "Si", "Si", "Si", "Si", "Si", "Si", "Si", "Si", "Si", "Si", "Si", "Si", "Si", "Si", "Si", "Si", "Si", "Si", "Si", "Si", "Si", "Si", "Si", "Si", "Si", "Si", "Si", "Si", "Si", "Si", "Si", "Si", "Si", "Si", "Si", "Si", "Sc", "Sc", "Sc", "Si", "Sc", "Sc", "Si", "Si", "Sc", "Si", "Si", "Sc", "Si", "Cu", "Cu", "Cu", "Cu", "Cu", "Cu", "Sc", "Sc", "Sc", "Sc", "Sc", "Sc", "Cu", "Cu", "Cu", "Cu", "Cu", "Cu", "Sc", "Sc", "Sc", "Sc", "Sc", "Sc", "Cu", "Cu", "Cu", "Cu", "Cu", "Cu"], "cartesian_positions_angstrom": [[-7.678, 1.409, -15.71], [-4.237, 1.472, -15.487], [-1.049, 1.405, -15.441], [-7.606, -1.829, -15.397], [-1.06, 5.008, -14.915], [-4.313, 4.862, -14.909], [-6.225, 2.935, -14.271], [-2.422, 2.908, -13.993], [-6.121, 0.344, -13.957], [-9.172, -0.307, -13.741], [-2.437, 0.377, -13.211], [-9.49, -2.76, -13.117], [-2.565, 4.713, -12.52], [-4.552, 2.365, -12.444], [-6.959, -1.595, -12.384], [-4.54, -0.452, -12.375], [-7.938, 1.802, -12.383], [-1.333, 2.397, -11.483], [-3.189, 0.467, -10.684], [-8.801, -2.705, -10.677], [-6.378, 3.228, -10.547], [-8.454, -0.157, -10.505], [-0.934, 5.301, -10.37], [-3.944, 4.399, -10.185], [-5.836, 0.634, -10.125], [-1.877, 3.322, -8.48], [-3.688, -0.038, -8.42], [-9.504, -3.244, -8.286], [-5.785, 3.252, -8.242], [-7.755, -0.049, -8.2], [-1.851, 1.147, -7.496], [-0.021, 4.488, -7.478], [-3.778, 4.4, -7.466], [-5.703, 1.017, -7.444], [-7.626, -2.236, -7.397], [-7.693, -2.221, -5.104], [-3.846, 4.442, -5.104], [-5.77, 1.11, -5.104], [0.0, 4.442, -5.104], [-1.923, 1.11, -5.104], [-5.77, -1.11, -4.318], [-1.923, 5.552, -4.318], [-3.846, 2.221, -4.318], [-7.693, 2.221, -4.318], [0.0, 2.221, -4.318], [-5.77, -1.11, -1.963], [-1.923, 5.552, -1.963], [-3.846, 2.221, -1.963], [-7.693, 2.221, -1.963], [0.0, 2.221, -1.963], [-3.846, 0.0, -1.178], [0.0, 6.662, -1.178], [-1.923, 3.331, -1.178], [-5.77, 3.331, -1.178], [-7.693, 0.0, -1.178], [-3.846, 0.0, 1.178], [0.0, 6.662, 1.178], [-1.923, 3.331, 1.178], [-5.77, 3.331, 1.178], [-7.693, 0.0, 1.178], [-1.923, 1.11, 1.963], [-7.693, -2.221, 1.963], [0.0, 4.442, 1.963], [-3.846, 4.442, 1.963], [-5.77, 1.11, 1.963], [-1.923, 1.11, 4.318], [-7.693, -2.221, 4.318], [0.0, 4.442, 4.318], [-3.846, 4.442, 4.318], [-5.77, 1.11, 4.318], [0.0, 2.221, 5.104], [-5.77, -1.11, 5.104], [-7.693, 2.221, 5.104], [-1.923, 5.552, 5.104], [-3.846, 2.221, 5.104], [-3.921, 2.311, 7.43], [-1.92, 5.583, 7.459], [-9.516, -1.072, 7.48], [-5.821, -1.137, 7.499], [-7.648, 2.136, 7.458], [-9.53, -3.358, 8.142], [-1.915, 3.302, 8.184], [-3.901, 0.091, 8.2], [-5.861, 3.317, 8.41], [-7.63, 0.002, 8.526], [-0.16, 4.55, 9.96], [-1.189, 1.216, 10.053], [-3.849, 4.436, 9.788], [-3.834, 0.765, 10.467], [-6.425, 2.362, 11.098], [-7.359, -0.888, 11.381], [-9.075, 3.653, 12.104], [-0.432, 2.712, 12.068], [-2.169, 5.777, 12.28], [-5.002, 4.455, 12.352], [-5.025, 0.252, 12.426], [-3.117, 2.497, 12.406], [-8.764, 1.271, 12.529], [-1.038, 1.114, 13.769], [-6.989, 3.754, 13.419], [-6.806, 1.105, 13.661], [-1.013, 3.966, 13.986], [-3.47, 4.39, 14.237], [-3.516, 0.599, 14.21], [-8.635, 2.548, 15.034], [-5.506, -0.907, 15.053], [-8.577, -0.819, 14.826], [-5.311, 2.555, 15.219], [-2.268, 2.47, 15.742], [-1.96, 5.882, 15.675], [-0.315, 4.037, 16.783], [-3.911, 4.351, 16.892], [-7.037, 4.208, 16.683], [-0.298, 1.038, 16.865], [-4.029, 0.61, 16.779], [-6.973, 0.833, 16.586], [-2.306, 5.934, 18.602], [-5.436, -0.869, 18.496], [-8.423, -0.74, 18.343], [-2.039, 2.611, 18.767], [-5.287, 2.42, 18.506], [-8.499, 2.566, 18.341], [-0.438, 4.405, 19.931], [-3.867, 4.003, 20.194], [-6.826, 4.017, 20.179], [-0.531, 0.715, 19.956], [-3.665, 1.144, 20.416], [-6.962, 1.027, 20.187]]}, "structure_relaxed_in_r2scan": {"lattice_angstrom": [[0.0, 6.662, 0.0], [-9.616, -3.331, 0.0], [-1.031, -2.248, 37.067]], "species": ["Sc", "Sc", "Sc", "Sc", "Sc", "Sc", "Cu", "Cu", "Cu", "Cu", "Cu", "Cu", "Si", "Sc", "Sc", "Si", "Sc", "Sc", "Cu", "Si", "Si", "Si", "Sc", "Sc", "Sc", "Si", "Si", "Si", "Si", "Si", "Si", "Si", "Si", "Si", "Si", "Si", "Si", "Si", "Si", "Si", "Si", "Si", "Si", "Si", "Si", "Si", "Si", "Si", "Si", "Si", "Si", "Si", "Si", "Si", "Si", "Si", "Si", "Si", "Si", "Si", "Si", "Si", "Si", "Si", "Si", "Si", "Si", "Si", "Si", "Si", "Si", "Si", "Si", "Si", "Si", "Si", "Si", "Si", "Si", "Si", "Si", "Si", "Si", "Si", "Si", "Sc", "Sc", "Sc", "Si", "Sc", "Sc", "Si", "Si", "Sc", "Si", "Si", "Sc", "Si", "Cu", "Cu", "Cu", "Cu", "Cu", "Cu", "Sc", "Sc", "Sc", "Sc", "Sc", "Sc", "Cu", "Cu", "Cu", "Cu", "Cu", "Cu", "Sc", "Sc", "Sc", "Sc", "Sc", "Sc", "Cu", "Cu", "Cu", "Cu", "Cu", "Cu"], "cartesian_positions_angstrom": [[-7.639, 1.399, -15.678], [-4.251, 1.487, -15.521], [-1.068, 1.414, -15.47], [-7.598, -1.837, -15.393], [-1.06, 4.974, -15.032], [-4.33, 4.86, -14.956], [-6.213, 2.954, -14.254], [-2.476, 2.93, -14.023], [-6.08, 0.355, -13.916], [-9.131, -0.306, -13.836], [-2.461, 0.363, -13.27], [-9.515, -2.76, -13.149], [-2.492, 4.717, -12.534], [-4.56, 2.372, -12.469], [-6.971, -1.597, -12.392], [-4.506, -0.498, -12.361], [-7.955, 1.799, -12.388], [-1.328, 2.391, -11.551], [-3.178, 0.482, -10.67], [-8.816, -2.717, -10.729], [-6.378, 3.233, -10.564], [-8.452, -0.193, -10.488], [-0.911, 5.284, -10.315], [-3.921, 4.398, -10.2], [-5.835, 0.635, -10.132], [-1.896, 3.309, -8.483], [-3.685, -0.035, -8.431], [-9.51, -3.231, -8.289], [-5.784, 3.25, -8.262], [-7.772, -0.035, -8.192], [-1.861, 1.145, -7.495], [-0.039, 4.476, -7.467], [-3.787, 4.391, -7.462], [-5.702, 1.021, -7.442], [-7.623, -2.24, -7.401], [-7.693, -2.221, -5.104], [-3.846, 4.442, -5.104], [-5.77, 1.11, -5.104], [0.0, 4.442, -5.104], [-1.923, 1.11, -5.104], [-5.77, -1.11, -4.318], [-1.923, 5.552, -4.318], [-3.846, 2.221, -4.318], [-7.693, 2.221, -4.318], [0.0, 2.221, -4.318], [-5.77, -1.11, -1.963], [-1.923, 5.552, -1.963], [-3.846, 2.221, -1.963], [-7.693, 2.221, -1.963], [0.0, 2.221, -1.963], [-3.846, 0.0, -1.178], [0.0, 6.662, -1.178], [-1.923, 3.331, -1.178], [-5.77, 3.331, -1.178], [-7.693, 0.0, -1.178], [-3.846, 0.0, 1.178], [0.0, 6.662, 1.178], [-1.923, 3.331, 1.178], [-5.77, 3.331, 1.178], [-7.693, 0.0, 1.178], [-1.923, 1.11, 1.963], [-7.693, -2.221, 1.963], [0.0, 4.442, 1.963], [-3.846, 4.442, 1.963], [-5.77, 1.11, 1.963], [-1.923, 1.11, 4.318], [-7.693, -2.221, 4.318], [0.0, 4.442, 4.318], [-3.846, 4.442, 4.318], [-5.77, 1.11, 4.318], [0.0, 2.221, 5.104], [-5.77, -1.11, 5.104], [-7.693, 2.221, 5.104], [-1.923, 5.552, 5.104], [-3.846, 2.221, 5.104], [-3.911, 2.316, 7.43], [-1.909, 5.58, 7.454], [-9.531, -1.087, 7.462], [-5.846, -1.125, 7.498], [-7.636, 2.134, 7.449], [-9.525, -3.379, 8.122], [-1.904, 3.306, 8.22], [-3.903, 0.09, 8.185], [-5.854, 3.326, 8.412], [-7.661, -0.002, 8.537], [-0.184, 4.624, 10.088], [-1.105, 1.215, 10.088], [-3.85, 4.47, 9.848], [-3.766, 0.763, 10.453], [-6.438, 2.307, 11.099], [-7.395, -0.936, 11.465], [-9.076, 3.581, 12.066], [-0.406, 2.705, 12.106], [-2.167, 5.788, 12.335], [-4.995, 4.403, 12.356], [-4.98, 0.132, 12.328], [-3.089, 2.491, 12.389], [-8.711, 1.249, 12.573], [-1.017, 1.1, 13.773], [-6.995, 3.737, 13.401], [-6.698, 1.064, 13.618], [-0.999, 3.968, 13.999], [-3.476, 4.331, 14.237], [-3.571, 0.638, 14.172], [-8.619, 2.537, 15.062], [-5.478, -0.934, 15.096], [-8.546, -0.813, 14.856], [-5.35, 2.555, 15.283], [-2.272, 2.459, 15.698], [-1.992, 5.891, 15.651], [-0.296, 4.023, 16.772], [-3.911, 4.348, 16.905], [-7.047, 4.226, 16.737], [-0.258, 1.076, 16.829], [-4.057, 0.62, 16.75], [-6.985, 0.799, 16.607], [-2.315, 5.964, 18.572], [-5.426, -0.815, 18.498], [-8.438, -0.741, 18.399], [-2.046, 2.619, 18.696], [-5.304, 2.446, 18.495], [-8.531, 2.57, 18.353], [-0.44, 4.397, 19.922], [-3.858, 3.991, 20.159], [-6.843, 4.025, 20.18], [-0.562, 0.743, 20.004], [-3.658, 1.165, 20.403], [-6.981, 1.052, 20.187]]}}, {"contact_face": "(111)", "contact_strains_percent": [-3.0, -3.0], "area_angstrom2": 51.3, "formula": "Cu18Sc22Si54", "electron_barrier_eV": 0.19, "hole_barrier_eV": 0.93, "interface_energy_J_per_m2": -0.5, "rough_electron_barriers_at_the_semiconductors_upper_and_lower_faces_from_the_field_in_its_middle_eV": [0.28, 0.1], "depth_of_the_deepest_atom_whose_bonding_differs_from_the_bulks_angstrom": 4.0, "k_mesh": [4, 4, 1], "largest_force_eV_per_angstrom": 0.059, "relaxation_settled": true, "thickest_mixed_layer_angstrom": 2.4, "contact_atoms": 40, "contact_atoms_over_3.6_angstrom_from_the_semiconductors": 18, "structure_from_the_learned_potential": {"lattice_angstrom": [[7.693, 0.0, 0.0], [-3.846, 6.662, 0.0], [1.016, -1.992, 34.251]], "species": ["Sc", "Sc", "Sc", "Cu", "Cu", "Cu", "Sc", "Sc", "Sc", "Si", "Si", "Si", "Cu", "Sc", "Si", "Si", "Si", "Si", "Si", "Si", "Si", "Si", "Si", "Si", "Si", "Si", "Si", "Si", "Si", "Si", "Si", "Si", "Si", "Si", "Si", "Si", "Si", "Si", "Si", "Si", "Si", "Si", "Si", "Si", "Si", "Si", "Si", "Si", "Si", "Si", "Si", "Si", "Si", "Si", "Si", "Si", "Si", "Si", "Si", "Si", "Si", "Si", "Sc", "Cu", "Sc", "Si", "Sc", "Si", "Si", "Cu", "Sc", "Sc", "Sc", "Cu", "Cu", "Cu", "Sc", "Sc", "Sc", "Cu", "Cu", "Cu", "Sc", "Sc", "Sc", "Cu", "Cu", "Cu", "Sc", "Sc", "Sc", "Cu", "Cu", "Cu"], "cartesian_positions_angstrom": [[-1.937, 3.313, -13.796], [1.941, 1.109, -12.577], [1.946, 5.53, -12.609], [4.58, 5.43, -12.879], [4.548, 1.208, -12.9], [0.493, 3.319, -12.864], [3.95, 3.346, -10.943], [-0.976, 4.91, -10.954], [6.684, 1.722, -10.964], [-3.462, 6.08, -10.678], [4.176, 0.604, -10.685], [1.253, 3.296, -10.672], [1.938, 1.105, -9.894], [1.936, 5.552, -9.385], [5.781, 3.331, -8.55], [0.106, 0.044, -8.282], [3.778, 0.063, -8.283], [1.916, 3.233, -8.277], [3.907, 4.403, -7.506], [5.788, 1.175, -7.502], [-0.052, 4.421, -7.504], [1.936, 1.112, -7.376], [1.923, 1.11, -5.104], [0.0, 4.442, -5.104], [5.77, 1.11, -5.104], [3.846, 4.442, -5.104], [3.846, 2.221, -4.318], [1.923, 5.552, -4.318], [0.0, 2.221, -4.318], [-1.923, 5.552, -4.318], [3.846, 2.221, -1.963], [1.923, 5.552, -1.963], [0.0, 2.221, -1.963], [-1.923, 5.552, -1.963], [-1.923, 3.331, -1.178], [-3.846, 6.662, -1.178], [1.923, 3.331, -1.178], [0.0, 6.662, -1.178], [-1.923, 3.331, 1.178], [-3.846, 6.662, 1.178], [1.923, 3.331, 1.178], [0.0, 6.662, 1.178], [0.0, 4.442, 1.963], [1.923, 1.11, 1.963], [3.846, 4.442, 1.963], [5.77, 1.11, 1.963], [0.0, 4.442, 4.318], [1.923, 1.11, 4.318], [3.846, 4.442, 4.318], [5.77, 1.11, 4.318], [1.923, 5.552, 5.104], [3.846, 2.221, 5.104], [-1.923, 5.552, 5.104], [0.0, 2.221, 5.104], [-1.953, 5.575, 7.43], [1.919, 5.46, 7.472], [3.928, 2.223, 7.495], [0.026, 2.246, 7.476], [-3.868, 6.645, 8.206], [-0.034, 6.619, 8.254], [1.994, 3.243, 8.343], [-1.877, 3.447, 8.404], [5.862, 1.156, 9.738], [2.968, 2.511, 10.379], [0.39, 3.852, 10.534], [3.516, 0.155, 10.636], [-3.123, 5.789, 10.701], [-0.347, 1.413, 12.021], [2.747, 4.053, 12.113], [-1.075, 5.349, 12.274], [5.271, 3.094, 12.678], [2.259, 1.37, 12.862], [1.485, 6.309, 12.815], [0.483, 3.572, 13.249], [-3.417, 5.835, 13.407], [4.293, 1.352, 14.688], [-0.572, 1.475, 14.855], [2.896, 3.821, 14.833], [-0.943, 5.483, 14.821], [1.876, 5.997, 15.906], [1.899, 1.51, 15.941], [-2.319, 3.264, 16.064], [0.266, 3.745, 17.04], [-3.149, 5.876, 16.922], [4.182, 0.917, 17.24], [-0.873, 1.328, 17.558], [3.044, 3.454, 17.338], [-0.816, 5.743, 18.938], [2.046, 5.437, 18.844], [1.699, 1.588, 18.857], [-2.407, 3.519, 18.831], [0.344, 3.711, 20.239], [-3.248, 5.751, 20.256], [4.098, 1.217, 20.25]]}, "structure_relaxed_in_r2scan": {"lattice_angstrom": [[7.693, 0.0, 0.0], [-3.846, 6.662, 0.0], [1.014, -1.96, 34.259]], "species": ["Sc", "Sc", "Sc", "Cu", "Cu", "Cu", "Sc", "Sc", "Sc", "Si", "Si", "Si", "Cu", "Sc", "Si", "Si", "Si", "Si", "Si", "Si", "Si", "Si", "Si", "Si", "Si", "Si", "Si", "Si", "Si", "Si", "Si", "Si", "Si", "Si", "Si", "Si", "Si", "Si", "Si", "Si", "Si", "Si", "Si", "Si", "Si", "Si", "Si", "Si", "Si", "Si", "Si", "Si", "Si", "Si", "Si", "Si", "Si", "Si", "Si", "Si", "Si", "Si", "Sc", "Cu", "Sc", "Si", "Sc", "Si", "Si", "Cu", "Sc", "Sc", "Sc", "Cu", "Cu", "Cu", "Sc", "Sc", "Sc", "Cu", "Cu", "Cu", "Sc", "Sc", "Sc", "Cu", "Cu", "Cu", "Sc", "Sc", "Sc", "Cu", "Cu", "Cu"], "cartesian_positions_angstrom": [[-1.94, 3.31, -13.808], [1.938, 1.115, -12.584], [1.946, 5.515, -12.625], [4.585, 5.441, -12.906], [4.54, 1.19, -12.927], [0.49, 3.319, -12.903], [3.941, 3.341, -11.01], [-0.981, 4.931, -11.096], [6.687, 1.725, -11.053], [-3.458, 6.078, -10.673], [4.169, 0.615, -10.674], [1.249, 3.3, -10.689], [1.923, 1.12, -9.905], [1.931, 5.543, -9.406], [5.784, 3.334, -8.568], [0.108, 0.022, -8.269], [3.817, 0.069, -8.253], [1.891, 3.238, -8.266], [3.903, 4.395, -7.494], [5.805, 1.194, -7.488], [-0.074, 4.425, -7.486], [1.938, 1.108, -7.387], [1.923, 1.11, -5.104], [0.0, 4.442, -5.104], [5.77, 1.11, -5.104], [3.846, 4.442, -5.104], [3.846, 2.221, -4.318], [1.923, 5.552, -4.318], [0.0, 2.221, -4.318], [-1.923, 5.552, -4.318], [3.846, 2.221, -1.963], [1.923, 5.552, -1.963], [0.0, 2.221, -1.963], [-1.923, 5.552, -1.963], [-1.923, 3.331, -1.178], [-3.846, 6.662, -1.178], [1.923, 3.331, -1.178], [0.0, 6.662, -1.178], [-1.923, 3.331, 1.178], [-3.846, 6.662, 1.178], [1.923, 3.331, 1.178], [0.0, 6.662, 1.178], [0.0, 4.442, 1.963], [1.923, 1.11, 1.963], [3.846, 4.442, 1.963], [5.77, 1.11, 1.963], [0.0, 4.442, 4.318], [1.923, 1.11, 4.318], [3.846, 4.442, 4.318], [5.77, 1.11, 4.318], [1.923, 5.552, 5.104], [3.846, 2.221, 5.104], [-1.923, 5.552, 5.104], [0.0, 2.221, 5.104], [-1.932, 5.555, 7.439], [1.926, 5.48, 7.469], [3.907, 2.234, 7.471], [0.02, 2.268, 7.468], [-3.847, 6.669, 8.173], [-0.035, 6.642, 8.263], [1.981, 3.271, 8.346], [-1.905, 3.431, 8.427], [5.862, 1.108, 9.747], [2.968, 2.483, 10.404], [0.372, 3.815, 10.595], [3.508, 0.138, 10.651], [-3.125, 5.766, 10.699], [-0.372, 1.382, 12.029], [2.767, 4.036, 12.125], [-1.085, 5.354, 12.298], [5.274, 3.081, 12.72], [2.241, 1.361, 12.894], [1.452, 6.284, 12.825], [0.485, 3.555, 13.274], [-3.439, 5.816, 13.354], [4.282, 1.342, 14.684], [-0.601, 1.424, 14.864], [2.939, 3.82, 14.853], [-0.97, 5.519, 14.832], [1.875, 5.974, 15.958], [1.891, 1.545, 15.967], [-2.321, 3.259, 16.05], [0.27, 3.752, 17.0], [-3.13, 5.892, 16.977], [4.206, 0.958, 17.246], [-0.861, 1.333, 17.537], [3.054, 3.476, 17.36], [-0.797, 5.778, 18.92], [2.053, 5.427, 18.82], [1.687, 1.635, 18.836], [-2.377, 3.546, 18.827], [0.331, 3.751, 20.253], [-3.248, 5.772, 20.254], [4.088, 1.258, 20.256]]}}], "notes_on_the_results": {"notes": ["at electron barriers under 0.11 eV the Fermi level is inside r²SCAN's own conduction band, whose electrons may hold the barrier up", "in all of its cells the two crystals have mixed, so the interface isn't abrupt: the barrier there is that of the mixed layer found, and not of the contact's own crystal and face, and the interface energy includes the heat of that reaction, as far as this thin cell and short search let it go", "the search could add or remove atoms at the chemical potentials given, as if from a reservoir, and the interface energy includes what that gained; had the two crystals been their only source, with pure elements left over, the same cells would give −0.44 J/m², or less if those elements reacted in turn"]}, "run_times": ["structure search with the learned potential PET-MAD, 7 runs (93 to 184 atoms): 532 to 1,174 s each on 16 vCPUs (AMD EPYC).", "r²SCAN relaxation in our DFT code, 4 runs (93 to 170 atoms): 59 to 180 s each on 16 vCPUs (AMD EPYC, Intel Xeon).", "r²SCAN single point in our DFT code (93 atoms): 231 s on 16 vCPUs (AMD EPYC).", "r²SCAN single point in our DFT code, 3 runs (94 to 170 atoms): 73 to 145 s each on 16 vCPUs (AMD EPYC)."]}